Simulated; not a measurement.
{"formula": "CrRhAs2", "space_group": "Pmn2_1", "property": "relaxed structure and formation energy", "method": {"name": "r²SCAN", "program": "dft", "known_error": "On magnetic metals in our tests, it missed measured formation enthalpies by 0.08 eV per atom and volumes by 2% on average. Its competing phases and elements may have used any of our builds. Put on one zero, their energies agreed within 0.13 meV per atom in nine of ten, but about one magnetic run in fifty ended in another state."}, "notes": ["A learned potential took the relaxation's first steps, and DFT finished it. No distortion of lower symmetry was looked for, except any that an order of spins or orbitals brings, so the crystal may be unstable against one.", "The hull is built from a list of measured and predicted phases of these elements, in the same method. Most of those were relaxed by a learned potential and then loosely by DFT, which in a few left the potential's cell as it was.", "In our tests the cohesive energies of 22 transition metals missed by 0.4 eV per atom on average, and a compound carries its elements' errors in proportion.", "The states at the Fermi level are averaged over about 0.1 eV.", "A label such as As1 counts that element's sites, in the structure's order.", "Our list of phases has no other structure of this formula, so none was compared.", "r²SCAN puts the magnetic metals Cr, Fe and Co too low in energy beside many of their compounds, so one that has been made can seem unstable, most of all where that element is among its competing phases. In our tests, the formation energies of CoSb, Co₂P, Zr₂Co, HfCo₂, FeGe, FeSi and Cr₃Si lay about 0.1 to 0.2 eV per atom above measured ones, but those of Pt's alloys with Cr or Fe (CrPt₃, FePt, FePt₃ and Fe₃Pt) lay about as far below.", "r²SCAN can give a metal moments that are too large, or that the real one lacks, and can choose the wrong order."], "values": {"formation_energy_eV_per_atom": -0.449, "energy_above_hull_meV_per_atom": 28, "cohesive_energy_eV_per_atom": 4.12, "band_gap_eV": 0.0, "states_at_fermi_level_per_eV_per_atom": 0.38, "unenhanced_sommerfeld_coefficient_mJ_per_K2_per_mol_of_atoms": 0.89, "density_g_per_cm3": 8.02, "volume_Å3_per_atom": 15.77, "magnetic_order": "ferromagnetic", "kind_of_order_is_decided_in_this_method": true, "net_moment_μB_per_formula_unit": 2.58, "dimensions_of_bonding": 3, "is_polar": true, "nearest_neighbours_Å": {"Cr–As": 2.45, "Rh–As": 2.47}, "neighbours": {"Cr": "6 As (1 at 2.45, 3 at 2.55 and 2 at 2.60 Å) and 4 Rh (1 at 2.84, 1 at 2.89 and 2 at 3.08 Å) [CrAs₆ octahedron, angles 73 to 104°]", "Rh": "6 As at 2.47 to 2.61 Å and 4 Cr (1 at 2.84, 1 at 2.89 and 2 at 3.08 Å) [RhAs₆ octahedron, angles 73 to 105°]", "As1": "3 Rh (1 at 2.47 and 2 at 2.51 Å) and 3 Cr (1 at 2.55 and 2 at 2.60 Å)", "As2": "3 Cr (1 at 2.45 and 2 at 2.55 Å) and 3 Rh (2 at 2.56 and 1 at 2.61 Å)"}, "shortest_distances_of_other_pairs_Å": {"Cr–Cr": 3.66, "Rh–Rh": 3.66}, "lowest_mixture_of_other_formulas": [{"formula": "RhAs2", "space_group": "P2_1/c", "share_of_atoms": 0.375, "formation_energy_eV_per_atom": -0.568, "structure_is_from": "the Materials Project"}, {"formula": "CrRhAs", "space_group": "P-62m", "share_of_atoms": 0.375, "formation_energy_eV_per_atom": -0.435, "structure_is_from": "the Materials Project"}, {"formula": "CrAs", "space_group": "P6_3/mmc", "share_of_atoms": 0.25, "formation_energy_eV_per_atom": -0.404, "structure_is_from": "the Materials Project"}], "energy_above_that_mixture_meV_per_atom": 28}, "structure": {"cell": {"a": 3.664, "b": 5.596, "c": 6.152}, "sites": [["Cr", "2a", 0, 0.2417, 0], ["Rh", "2a", 0, 0.7462, 0.0967], ["As", "2a", 0, 0.0605, 0.3795], ["As", "2a", 0, 0.5458, 0.7143]], "relaxed_in": "r²SCAN", "before_relaxation": {"source": "a calculated one from the Open Quantum Materials Database", "space_group": "Pmn2_1", "cell": {"a": 3.651, "b": 5.602, "c": 6.157}, "sites": [["Cr", "2a", 0, 0.2419, 0], ["Rh", "2a", 0, 0.7448, 0.1027], ["As", "2a", 0, 0.0604, 0.3822], ["As", "2a", 0, 0.5512, 0.7168]]}}, "notes_on_the_results": {"notes": ["Through its 6 As, Cr shares faces with 2 Rh, edges with 2 Cr and 4 Rh, and corners with 8 Cr (Cr–As–Cr 121 to 134°) and 4 Rh. Through its 6 As, Rh shares faces with 2 Cr, edges with 4 Cr and 2 Rh, and corners with 4 Cr and 8 Rh (Rh–As–Rh 122 to 133°).", "The formation energy is relative to antiferromagnetic bcc Cr, fcc Rh and black As (not its usual form)."]}, "run_times": {"relaxation_and_ground_state": ["The learned potential PET-OMat, first guess at the structure, which DFT may not use (8 atoms): 7 s on 4 vCPUs (AMD EPYC).", "r²SCAN single point, 6 runs (8 atoms): from 12 s (72 k-points, spin-polarised) to 32 s (504 k-points, spin-polarised, light settings) on 4 vCPUs (AMD EPYC), summing to 2.3 min.", "r²SCAN single point, 13 runs (spin-polarised): from 13 s (8 atoms, 360 k-points, light settings) to 71 s (32 atoms, 126 k-points, light settings) on 16 vCPUs (AMD EPYC), summing to 6.4 min.", "r²SCAN relaxation, 3 runs (spin-polarised, 6 steps): from 22 s (8 atoms, 320 k-points) to 73 s (16 atoms, 160 k-points) on 16 vCPUs (AMD EPYC), summing to 2.2 min.", "r²SCAN single point with band energies (8 atoms, 672 k-points, bands at 305 k-points, spin-polarised): 28 s on 16 vCPUs (AMD EPYC).", "Together these used 2.6 vCPU-hours."]}}